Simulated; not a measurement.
{"formula": "La3CuGe", "space_group": "C2/m", "property": "orbital make-up of the electronic states", "method": {"name": "r²SCAN, with Löwdin's projections of the states", "program": "our DFT code", "known_error": "In our tests on 61 crystals, our DFT code and VASP agreed within 0.05 eV on a centre and 1 point on a share nine times in ten, but another choice of orbitals often changes a share by 10 to 60% of itself, and typically moves a centre by 0.1 eV, or by 0.3 for an early metal's d and 0.7 for a metal's p."}, "notes": ["Our DFT code projects the states on free atoms' orbitals, made orthogonal by Löwdin's method, and our own script averages over energy, so counts and shares are approximate.", "A shell's centre is the mean energy of the middle 80% of its filled states, over all its element's atoms, and its marks are the means around their 10% and 90% points. Its count includes its share of the bonds, so a formally empty shell has one too.", "Energies are from the Fermi level, and states are counted down to −12 eV, or −17 for La 5d, Ge 4s and Ge 4p. A shell may have gaps between its marks, so its centre is a mean and needn't be a level. Weight in a distant band can pull a mark far out, and the centre too.", "Densities of states are of both spins, and are converged to about 5%, except beside narrow peaks and in dips. Those at the Fermi level are averaged over about 0.1 eV, so beside a steep edge they take in its tail.", "The rest of the states lies in shells that aren't named, such as most elements' outer s, or in no orbital, as between the atoms. Most metals' empty p shells aren't projected on, so their neighbours' counts and shares take in part of that weight.", "The d shell of La is wide enough to take in part of the neighbours' states, so its weight in the filled states and at the Fermi level can be too high.", "The f shell of La is empty in the free atom, so its count is mixed in from other states, and its weight in the filled states and at the Fermi level depends much on the projection.", "The remaining notes are on the crystal's structure and ground state.", "r²SCAN can give a metal moments that are too large, or that the real one lacks, and can choose the wrong order."], "caution": "The crystal's structure or ground state is in some doubt; see the notes after the results.", "values": {"filled_shells": {"La 5d": {"electrons_per_atom": 2.2, "centre_eV": -1.48, "lower_mark_eV": -4.6, "upper_mark_eV": -0.2}, "La 4f": {"electrons_per_atom": 0.1, "centre_eV": -1.17, "lower_mark_eV": -3.7, "upper_mark_eV": -0.2}, "Cu 3d": {"electrons_per_atom": 9.6, "centre_eV": -3.31, "lower_mark_eV": -3.8, "upper_mark_eV": -2.7}, "Ge 4s": {"electrons_per_atom": 1.4, "centre_eV": -7.81, "lower_mark_eV": -8.1, "upper_mark_eV": -7.2}, "Ge 4p": {"electrons_per_atom": 2.9, "centre_eV": -1.65, "lower_mark_eV": -2.6, "upper_mark_eV": -0.7}}, "states_at_the_fermi_level_per_eV_per_atom": 0.78, "mean_states_per_eV_per_atom_in_ranges_from_the_fermi_level": {"−1.5 to 0 eV": 0.84, "−0.3 to 0 eV": 0.86, "0 to 0.3 eV": 0.94, "0 to 1.5 eV": 1.12}, "shares_at_the_fermi_level_percent": {"La 5d": 67, "Ge 4p": 8, "La 4f": 7, "Cu 3d": 2, "Ge 4s": 1, "the rest": 16}, "states_at_the_fermi_level_per_eV_per_atom_of_its_element": {"La 5d": 0.87, "La 4f": 0.095, "Cu 3d": 0.078, "Ge 4s": 0.024, "Ge 4p": 0.29}}, "structure": {"cell": {"a": 15.773, "b": 4.231, "c": 8.78, "beta": 90.59}, "sites": [["La", "4i", 0.0389, 0, 0.3337], ["La", "4i", 0.2471, 0, 0.6835], ["La", "4i", 0.3943, 0, 0.0593], ["Cu", "4i", 0.2138, 0, 0.0565], ["Ge", "4i", 0.3878, 0, 0.4255]], "relaxed_in": "r²SCAN", "starting_structure": "a calculated one from the Alexandria database"}, "ground_state": {"method": "r²SCAN", "program": "our DFT code", "energy_above_hull_meV_per_atom": 79, "magnetic_order": "ferromagnetic", "kind_of_order_is_decided_in_this_method": false}, "notes_on_the_results": {"notes": ["Within 1.5 eV of the Fermi level the density of states, per eV and atom and averaged over about 0.1 eV, is highest (1.63) at the upper end of that range. Within 1.5 eV of the Fermi level it is lowest (0.62) at −0.65 eV.", "The remaining notes are on the crystal's structure and ground state.", "The magnetic order is undecided, since the lowest states are too close to rank with confidence."]}, "run_times": {"this_property": ["Our DFT code, r²SCAN single point with density of states (10 atoms, 324 k-points, 2,048-point k-mesh for the density of states, spin-polarised): 9.3 min on 16 vCPUs (Intel Xeon)."]}}